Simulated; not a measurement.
{"formula": "CaPd2In2", "space_group": "P4/nmm", "property": "Bader charges", "method": {"name": "r²SCAN, with Bader's analysis of the density", "program": "our DFT code", "known_error": "In our tests on over 100 crystals, our DFT code's and VASP's mean charges of an element differed by 0.01 e in the median, and by about 0.3 e at most, in perchlorates, where our DFT code's match a calculation with all the electrons."}, "notes": ["Sites are numbered by element in the order of the structure's list, and are given only where an element's atoms differ by 0.05 e or more.", "A Bader charge is not an oxidation state: in a salt it's usually smaller, and in an alloy it also counts how the atoms share the space.", "Our own script averages the atoms' charges, and gives any maximum of the density on a bond between two like atoms of a non-metal or metalloid to those atoms.", "Electrons between the atoms, as in an electride, count as an atom's unless the density has a maximum there."], "structure": {"origin_choice": 2, "cell": {"a": 4.69, "c": 10.254}, "sites": [["Ca", "2c", 0.25, 0.25, 0.2341], ["Pd", "2a", 0.75, 0.25, 0], ["Pd", "2c", 0.25, 0.25, 0.6267], ["In", "2b", 0.75, 0.25, 0.5], ["In", "2c", 0.25, 0.25, 0.8789]], "relaxed_in": "r²SCAN", "starting_structure": "a calculated one from the Alexandria database"}, "values": {"mean_charges_e": {"Ca": 1.47, "Pd": -0.98, "In": 0.24}, "charges_of_unlike_sites_e": {"Pd1": -0.87, "Pd2": -1.08}, "mean_basin_volumes_Å3": {"Ca": 15.6, "Pd": 25.7, "In": 22.9}}, "ground_state": {"method": "r²SCAN", "program": "our DFT code", "energy_above_hull_meV_per_atom": 71, "magnetic_order": "none"}, "notes_on_the_results": {"notes": ["The remaining notes are on the crystal's structure and ground state.", "Another structure of this formula, one from Alexandria in space group P2_1/m, lies 25 meV per atom below the crystal."]}, "run_times": {"this_property": ["Our DFT code, r²SCAN single point with Bader charges (10 atoms, 384 k-points): 44 s on 4 vCPUs (Intel Xeon)."]}}